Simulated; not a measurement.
{"formula": "Sr3Co4Si4", "space_group": "I-43m", "property": "magnetocrystalline anisotropy and orbital moments", "method": {"name": "r²SCAN with spin–orbit coupling, by second variation with a local stand-in for r²SCAN's exchange–correlation kernel in the spins' response", "program": "dft", "known_error": "We haven't tested its orbital moments against measurements."}, "notes": ["Orbital moments are means over a site's atoms, within atomic spheres, in second variation, and positive where parallel to the atom's spin.", "The finest k-mesh has 125 points, with 213 empty bands and a smearing of 0.1 eV.", "The remaining notes are on the crystal's structure and ground state.", "r²SCAN puts the magnetic metals Cr, Fe and Co too low in energy beside many of their compounds, so one that has been made can seem unstable, most of all where that element is among its competing phases."], "caution": "The crystal's structure or ground state is in some doubt; see the notes after the results.", "values": {"anisotropy_constant_MJ_per_m3": null, "orbital_moments_μB": {"spins along a": {"Co": 0.031}}}, "structure": {"cell": {"a": 7.331}, "sites": [["Sr", "6b", 0, 0.5, 0.5], ["Co", "8c", 0.1306, 0.1306, 0.1306], ["Si", "8c", 0.3156, 0.3156, 0.3156]], "relaxed_in": "r²SCAN", "starting_structure": "a calculated one from the Alexandria database"}, "ground_state": {"method": "r²SCAN", "program": "dft", "energy_above_hull_meV_per_atom": 84, "magnetic_order": "antiferromagnetic"}, "notes_on_the_results": {"notes": ["In the calculated order, spins are parallel out to 2.71 Å, and opposed in all of the Co–Co pairs at 4.42 Å and in none at 5.74 Å. The real crystal's pattern can be another.", "Spin–orbit coupling is added to the collinear state by second variation. In r²SCAN the spin moments within atomic spheres are Co ±0.92 μB.", "The crystal and its order are cubic, so to second order in the coupling no direction is favoured. The fourth-order constant that is left isn't calculated. In a metal it is usually some hundredths of a MJ/m³, but can be much more where an atom has a large orbital moment.", "The remaining notes are on the crystal's structure and ground state.", "DFT often gives a metal weak moments that the real one lacks, so this one's may not be real."]}, "run_times": {"this_property": ["r²SCAN single point with force-theorem magnetic anisotropy (22 atoms, 5×5×5 k-mesh, spin-polarised): 75 s on 16 vCPUs (Intel Xeon)."]}}